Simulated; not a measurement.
{"formula": "MgSiO3", "space_group": "Pnma", "property": "doping limits", "method": {"name": "r²SCAN supercells of the charged native defects, at one k-point, corrected for their size, and set against HSE06's band edges", "program": "VASP 6.6.1, with our DFT code for the band edges and the permittivity, and pydefect 0.10.1 for the correction", "known_error": "Where two crystals' limits differed by 0.75 eV or more, the one with the lower value had reached the higher measured carrier density in 26 of 26 p-type pairs, mostly against three oxides, and 36 of 47 n-type ones, and in wide gaps the limits can be too hopeful by 0.7 eV or more."}, "notes": ["The limits are from vacancies of Mg, Si and O; interstitial Mg, Si and O; the antisites O on Mg, O on Si, Mg on O, Si on O, Si on Mg and Mg on Si. Net charges are in brackets, with any spin. With its electrons paired, each is taken at its usual charges, or, if it has none, at growing charges of both signs, up to one that is too great for it, and beyond 4 only as far as its ions' full charges lead. Unpaired electrons are tried where one of those states has a level for them. A listed state needn't be the defect's stable one anywhere in the gap, and at a high charge may include carriers that the host traps beside it. The supercell has 80 atoms, and its images lie 9.5 Å apart. There, at one mean-value k-point, away from Γ, VASP relaxed 106 defect structures with PBEsol, and then, with r²SCAN, each defect's best at each charge that it held. A relaxation stops, often at its first step in the second functional, once it is predicted to gain under 4 meV more in the first or 8 meV in the second, and that gain is counted. One that runs out of steps may have up to 50 meV left. The size correction (after Kumagai and Oba) uses a static permittivity of 13 to 24 by axis.", "A limit is the Fermi level at which the first of these native defects costs nothing, and says nothing of whether a dopant dissolves or is shallow.", "The remaining notes are on the crystal's structure and ground state.", "The measured crystal that matches it was made under high pressure, and may be only metastable at normal pressure.", "A real form can lie above another if it is made at high pressure or temperature. DFT can also misrank two forms, as r²SCAN puts rutile above anatase, and hcp Co above bcc.", "The gap in r²SCAN is typically 20 to 30% too narrow, by our tests."], "caution": "Some of these results are doubtful; see the notes after them.", "values": {"host_band_gap_eV": 7.93, "p_type_limit_above_valence_band_eV": 1.27, "n_type_limit_below_conduction_band_eV": 2.98, "growth_for_these_limits": "the best for each doping"}, "structure": {"cell": {"a": 4.933, "b": 6.899, "c": 4.774}, "sites": [["Mg", "4c", 0.0576, 0.25, 0.4849], ["Si", "4a", 0, 0, 0], ["O", "4c", 0.466, 0.25, 0.6034], ["O", "8d", 0.2015, 0.5534, 0.6965]], "relaxed_in": "r²SCAN", "starting_structure": "a measured one from the Crystallography Open Database"}, "ground_state": {"method": "r²SCAN", "program": "our DFT code", "energy_above_hull_meV_per_atom": 201, "magnetic_order": "none"}, "notes_on_the_results": {"notes": ["Aligned by the mean electrostatic potential, HSE06's valence-band top lies 0.93 eV below r²SCAN's, and its conduction-band bottom 0.14 eV above r²SCAN's, whose gap is 6.87 eV with the supercell's settings. The chemical potentials are bounded by the crystal's competing phases, calculated in our DFT code with r²SCAN at 0 K, and by O₂ at 1000 K and 1 bar, with free energies from CODATA and the NIST-JANAF tables. Any lower form of its own formula is ignored. These energies put the crystal 194 meV per atom above its competing phases of other formulas, so it is taken as level with them, which narrows the chemical potentials' range or fixes them. No growth is in equilibrium with so unstable a crystal. Its own atoms' chemical potentials are on average 0.19 eV higher than those that are used, and one element's may be many times that, which could shift a limit either way.", "p-type limit: 1.27 eV, counted from the valence-band top into the gap. With the Fermi level there, the O vacancy (2+) costs nothing. This is with chemical potentials, counted from the elements at 0 K, of −5.15 eV for Mg, −6.86 eV for Si and −1.10 eV for O, in equilibrium with O₂ gas at 1000 K and 1 bar, solid SiO₂ from the Materials Project and solid Mg₂SiO₄ from the Materials Project.", "In that growth, with the Fermi level at the valence-band top, the formation energies, in the order in which the donors would pin it, are −2.55 eV for the O vacancy (2+), −1.51 eV for Si on Mg (2+), −2.61 eV for Si on O (6+), −1.05 eV for interstitial Si (4+), 0.34 eV for Si on O (5+, spin 1/2), 0.32 eV for Mg on O (4+), 1.79 eV for Si on O (4+), 2.73 eV for interstitial Si (3+, spin 1/2), 3.23 eV for Mg on O (3+, spin 1/2), 2.18 eV for interstitial Mg (2+), 1.49 eV for the O vacancy (+, spin 1/2), 5.39 eV for O on Si (3+, spin 3/2), 5.72 eV for Si on O (3+, spin 1/2), 4.06 eV for O on Mg (2+, spin 1), 6.26 eV for O on Si (2+, spin 1), 3.17 eV for Si on Mg (+, spin 1/2), 6.69 eV for Mg on O (2+), 3.84 eV for O on Mg (+, spin 1/2), 9.10 eV for Si on O (2+), 7.49 eV for O on Si (+, spin 1/2), 7.70 eV for interstitial Mg (+, spin 1/2), 11.74 eV for Mg on O (+, spin 1/2) and 15.03 eV for Si on O (+, spin 1/2). Where a defect costs more at a greater charge, by these energies it never takes that charge with the Fermi level in the gap. Around the O vacancy (2+), its 2 nearest Si (at first 1.79 Å away) move about 0.3 Å outwards, and its nearest Mg (at first 2.06 Å away) moves about 0.15 Å outwards.", "n-type limit: 2.98 eV, counted from the conduction-band bottom into the gap. With the Fermi level there, Mg on Si (2−) costs nothing. This is with chemical potentials, counted from the elements at 0 K, of −1.71 eV for Mg, 0.00 eV for Si and −4.53 eV for O, in equilibrium with elemental Si, solid SiO₂ from the Materials Project and solid Mg₂SiO₄ from the Materials Project.", "In that growth, with the Fermi level at the conduction-band bottom, the formation energies, in the order in which the acceptors would pin it, are −5.96 eV for Mg on Si (2−), −5.66 eV for the Mg vacancy (2−), −9.77 eV for the Si vacancy (4−), −4.19 eV for the Si vacancy (3−, spin 1/2), −5.03 eV for O on Mg (4−), −6.25 eV for O on Si (6−), −5.17 eV for O on Mg (5−, spin 1/2), −3.04 eV for O on Si (5−, spin 1/2), −1.72 eV for O on Mg (3−, spin 1/2), −1.07 eV for O on Si (4−), 0.46 eV for Mg on Si (−, spin 1/2), 2.79 eV for O on Si (3−, spin 1/2), 2.07 eV for interstitial O (2−), 5.91 eV for Mg on O (4−), 3.24 eV for O on Mg (2−), 1.64 eV for the Mg vacancy (−, spin 1/2), 8.08 eV for Si on O (4−), 6.63 eV for Mg on O (3−, spin 1/2), 5.44 eV for Si on O (2−), 7.78 eV for O on Si (2−), 8.21 eV for Mg on O (2−), 5.57 eV for interstitial O (−, spin 1/2), 6.75 eV for O on Mg (−, spin 1/2), 6.82 eV for Si on O (−, spin 1/2), 9.56 eV for Mg on O (−, spin 1/2) and 13.42 eV for O on Si (−, spin 1/2). Where a defect costs more at a greater charge, by these energies it never takes that charge with the Fermi level in the gap. Mg on Si (2−) has 6 O at 1.95 Å, where Si had 6 O at 1.79 Å.", "HSE06 often falls short in a gap this wide. DD-RSH-CAM, a hybrid whose exact exchange follows the crystal's screening in r²SCAN, puts the band edges 9.9 eV apart, by our DFT code and without spin–orbit coupling. In oxides that is often 0.5 eV or more too wide. With its edges in place of HSE06's, the same defects would give a p-type limit of 2.69 eV and an n-type limit of 3.50 eV. In our tests on four oxides and nitrides, published n-type limits lay within about 0.2 eV of DD-RSH-CAM's, and three p-type ones between the two hybrids'.", "O on Mg (4+), O on Mg (3+) and O on Si (4+) are left out, since each doesn't hold that charge here, and takes electrons from the valence band or from distant atoms. Si on O (3−) is left out, since it doesn't hold that charge here, and gives electrons to the conduction band or to distant atoms. Whether a defect holds a charge was tested only in PBEsol or r²SCAN, so a state that is left out might be held with the Fermi level between r²SCAN's band edge and HSE06's. A hole or an electron in a wide orbital that is made of a band's own states is taken to move with that band's edge from r²SCAN to HSE06. The formation energies above include that change, which is 0.93 eV for O on Mg (2+, spin 1) and 0.93 eV for the Mg vacancy (−, spin 1/2).", "The remaining notes are on the crystal's structure and ground state.", "The crystal lies 201 meV per atom above another structure of this formula, a measured one (COD 1548551) in space group P2_1/c."]}, "run_times": {"this_property": ["Our DFT code, r²SCAN single point (20 atoms, 72 k-points): 11 s on 4 vCPUs (Intel Xeon).", "Our DFT code, HSE06 single point with band energies (20 atoms, 32 k-points, bands at 1 k-point): 34 s on 16 vCPUs (Intel Xeon).", "Our DFT code, r²SCAN single point with band energies (20 atoms, 108 k-points, bands at 4 k-points): 12 s on 4 vCPUs (Intel Xeon).", "Our DFT code, r²SCAN DFPT Γ-point phonons, permittivity and Born charges with their ground state (20 atoms, 72 k-points, further k-points of its own for the field's response): 28 s on 16 vCPUs (AMD EPYC).", "pydefect, finite-size charge corrections, 160 runs: 2 to 3 s each on 4 vCPUs, summing to 5.5 min.", "Our DFT code, r²SCAN DFPT permittivity and Born charges with their ground state (20 atoms, 72 k-points, further k-points of its own for the field's response): 10 s on 16 vCPUs (AMD EPYC).", "Our DFT code, RPA@r²SCAN dielectric matrix at one q-point with its ground state (20 atoms, 4 k-points, 678 empty bands, 150 eV screening cutoff): 20 s on 16 vCPUs (Intel Xeon).", "Our DFT code, DD-RSH-CAM single point (20 atoms, 32 k-points): 41 s on 16 vCPUs (Intel Xeon).", "Our DFT code, DD-RSH-CAM's screened stand-in single point with band energies (20 atoms, 32 k-points, bands at 1 k-point): 49 s on 16 vCPUs (Intel Xeon).", "Its runs, timed or not, include those on the perfect crystal, and any on an element, but not those behind its hull of competing phases."]}}